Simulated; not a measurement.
{"material": "Ti on AlGaAs₂(110)", "family": "semiconductors under one contact", "design": {"semiconductor": "AlGaAs2", "face": "(110)", "contact": "Ti"}, "name": "Ti on AlGaAs₂(110)", "semiconductor": "AlGaAs2", "semiconductor_face": "(110)", "contact": "Ti", "contact_structure": "hcp", "contact_space_group": "P6_3/mmc", "spin": "none, so any magnetic order is left out", "terminating_element": null, "segregated_element": null, "method": "Periodic cells of alternating semiconductor and contact, each with two interfaces and its own orientation of the contact, which takes the strain. The learned potential PET-MAD chose each cell's endings and arrangement. Our DFT code then relaxed all but the semiconductor's middle in r²SCAN (PAW, 480 eV). A barrier joins r²SCAN's Fermi level to the bulk's HSE06 band edges through the electrostatic potential in that middle, with spin–orbit coupling in the valence edge. It and the interface energy are means of the cell's two interfaces. The interface energy is against the bulk semiconductor and the strained contact, whose strain energy is the learned potential's, at the chemical potentials given, which are in the middle of any range that is left free, and against the pure element for any added atoms. That with no reservoir has each cell at the potentials that favour it least, of those that the two crystals allow with the difference between the two mixed elements held as given. A relaxation has settled once its forces are under 0.12 eV/Å and the next step promises under 0.03 eV, or once they are under 0.35 eV/Å and two steps have gained under 0.03 eV.", "check_against_measurements": {"summary": "The calculated electron barriers were compared with 84 published values, for cleanly laid metals and a few silicides on 16 semiconductors, and their difference between two semiconductors under one contact was 0.42 eV off (root mean square), or 0.38 eV without two partly finished cases. Diamond, SiC, GaN and ZnO were then set aside, as their barriers had been 0.6 to 1.2 eV off in separate checks of changing the contact, and on the other eleven it was 0.30 eV off, against 0.58 eV for predicting none, with barriers that were 0.16 eV too low on average, and nearly 0.4 eV on ZnS, ZnTe and CdTe. The difference between two contacts on one III–V crystal was worse than predicting none, and so was that between two nitrides or other such compounds on Si or Ge. On Ge, counting a later comparison, six of the seven contacts that were calculated under 0.35 eV measure 0.49 to 0.60. The ordered alloys, InAs, GaSb, AlSb, AlP, BP, BAs, BeTe, CdSe, the polar faces of CdS, compound contacts on any of these but Si and Ge, hole barriers, interface energies and the effect of changing the face are unchecked.", "properties": {"electron barrier": {"bar": "missed, with an error in a change of 0.42 eV, against a bar of 0.40 and 1.50 for predicting no change, once two partly finished cases are counted", "least_change_taken_as_resolved": "0.45 eV"}}, "failed": {"a barrier's change between two contacts on one III–V crystal": "an error in a change of 0.22 eV, against a bar of 0.40 and 0.17 for predicting no change", "a barrier's change between two nitrides or other such compounds on Si or Ge": "an error in a change of 0.36 eV, against a bar of 0.40 and 0.26 for predicting no change"}}, "notes": ["arsenic's chemical potential is against its layers as r²SCAN relaxed them, which lie much further apart than in grey arsenic", "every interface is clean and at 0 K; the search lets the outer 3 to 4 Å of each crystal mix, which for a reactive metal can take up most or all of the contact, as that may be only 11 Å thick", "the search is short and can miss the lowest arrangement, and the barriers have no image lowering or band bending", "the k-mesh is shifted to leave out the zone's centre, so states at a band's very edge aren't sampled; a negative barrier means that the Fermi level lies in the band, and its size is rough", "VASP supplied the band edges' small steps from the k-mesh to the true extrema, and the spin–orbit shift", "the two mixed elements' chemical potentials differ as the energies of formation of AlAs and GaAs do, or as nearly as the contact allows", "AlGaAs₂ is an ordered crystal, which stands for the alloy with equal parts", "a parent compound's calculated gap is 0.2 to 0.4 eV too narrow, so this crystal's is probably narrower than the real alloy's"], "caution": "Some of these results are doubtful; see the notes after them.", "electron_barrier_eV": 0.75, "hole_barrier_eV": 0.99, "hse06_band_gap_eV": 1.74, "interface_energy_J_per_m2": -0.83, "interface_energy_with_no_reservoir_J_per_m2": -0.55, "values_are": "means over the cells", "cells_without_a_result": 0, "barrier_standard_error_eV": 0.15, "barrier_standard_error_is": "from the difference between a cell's two interfaces", "chemical_potentials_against_the_elements_eV": {"Al": -0.79, "Ga": -0.45, "As": -0.45, "Ti": 0.0}, "cells": [{"contact_face": "(10-11)", "contact_strains_percent": [1.0, -3.3], "area_angstrom2": 91.0, "formula": "Al22As52Ga24Ti72", "electron_barrier_eV": 0.82, "hole_barrier_eV": 0.92, "interface_energy_J_per_m2": -0.86, "rough_electron_barriers_at_the_semiconductors_upper_and_lower_faces_from_the_field_in_its_middle_eV": [0.96, 0.68], "depth_of_the_deepest_atom_whose_bonding_differs_from_the_bulks_angstrom": 4.0, "k_mesh": [4, 2, 1], "largest_force_eV_per_angstrom": 0.286, "relaxation_settled": false, "thickest_mixed_layer_angstrom": 3.9, "contact_atoms": 72, "contact_atoms_over_3.6_angstrom_from_the_semiconductors": 26, "structure_from_the_learned_potential": {"lattice_angstrom": [[4.015, 5.667, 0.0], [-12.044, 5.667, 0.0], [-3.53, 2.791, 36.944]], "species": ["Ti", "Ti", "Ti", "Ti", "Ti", "Ti", "Ti", "Ti", "Ti", "Ti", "Ti", "Ti", "As", "As", "As", "Ti", "Ti", "Ga", "Ti", "Ti", "Ti", "Ti", "Ti", "Ti", "Ti", "Al", "As", "Ti", "As", "Ga", "Ga", "Ga", "As", "As", "Ti", "As", "Al", "Al", "Al", "As", "Al", "As", "As", "Ga", "As", "Ga", "As", "Ga", "As", "Ga", "As", "Al", "Al", "Al", "Al", "As", "As", "As", "As", "Ga", "As", "Ga", "As", "Ga", "As", "Ga", "As", "Al", "Al", "Al", "Al", "As", "As", "As", "As", "Ga", "As", "Ga", "As", "Ga", "As", "Ga", "As", "Al", "Al", "Al", "Al", "As", "As", "As", "As", "Ga", "As", "Ga", "As", "Ga", "As", "Ga", "As", "As", "As", "As", "As", "Al", "Ga", "Al", "Al", "Al", "Ga", "Ti", "Ga", "Ga", "As", "Ti", "Ti", "Al", "As", "As", "As", "As", "Ti", "Ti", "Ti", "Ti", "Ti", "Ti", "As", "Ti", "As", "Ti", "As", "Ti", "Ti", "As", "Ti", "Ti", "Ti", "Ti", "Ti", "Ti", "Ti", "Ti", "Ti", "Ti", "Ti", "Ti", "Ti", "Ti", "Ti", "Ti", "Ti", "Ti", "Ti", "Ti", "Ti", "Ti", "Ti", "Ti", "Ti", "Ti", "Ti", "Ti", "Ti", "Ti", "Ti", "Ti", "Ti", "Ti", "Ti", "Ti"], "cartesian_positions_angstrom": [[-7.837, 5.459, -15.067], [2.81, 5.544, -14.996], [-1.839, 2.713, -14.912], [-3.101, 8.324, -14.954], [-2.44, 5.582, -14.863], [-8.525, 8.382, -14.79], [-5.145, 4.934, -14.637], [0.111, 4.84, -14.645], [-5.877, 7.687, -14.628], [-6.605, 10.5, -14.576], [0.836, 1.984, -14.522], [-0.49, 7.807, -14.385], [-4.587, 9.462, -13.125], [1.328, 6.499, -12.993], [-3.366, 4.319, -12.693], [-9.363, 6.504, -12.653], [1.908, 3.789, -12.573], [-6.777, 6.279, -12.58], [-5.988, 3.626, -12.383], [-0.165, 0.444, -12.313], [-1.197, 6.051, -12.284], [-0.968, 3.168, -12.222], [-4.151, 6.986, -12.239], [-6.963, 9.009, -12.114], [-3.695, 2.357, -11.005], [1.134, 2.263, -10.491], [-10.334, 5.394, -10.559], [-4.171, 9.685, -10.568], [-2.252, 7.56, -10.45], [0.495, 5.118, -10.45], [-8.841, 9.921, -10.32], [-5.422, 5.084, -10.264], [-5.776, 7.595, -10.15], [-1.425, 1.64, -10.064], [-8.333, 7.07, -10.087], [-4.054, 4.268, -8.206], [-2.009, 8.468, -8.061], [-1.93, 2.911, -8.015], [-10.108, 8.421, -7.998], [-7.93, 4.404, -8.05], [-5.923, 8.632, -7.919], [0.054, 4.338, -8.046], [-8.089, 9.781, -7.975], [-8.029, 5.667, -6.022], [-6.022, 7.089, -6.022], [-4.015, 5.667, -6.022], [-2.007, 7.089, -6.022], [4.015, 5.667, -6.022], [-10.037, 7.089, -6.022], [0.0, 5.667, -6.022], [-2.007, 1.422, -6.022], [-6.022, 8.5, -4.015], [-6.022, 2.833, -4.015], [2.007, 2.833, -4.015], [-2.007, 2.833, -4.015], [-8.029, 4.245, -4.015], [-4.015, 4.245, -4.015], [-8.029, 9.911, -4.015], [0.0, 4.245, -4.015], [-8.029, 5.667, -2.007], [-6.022, 7.089, -2.007], [-4.015, 5.667, -2.007], [-2.007, 7.089, -2.007], [4.015, 5.667, -2.007], [-10.037, 7.089, -2.007], [0.0, 5.667, -2.007], [-2.007, 1.422, -2.007], [-6.022, 8.5, 0.0], [-6.022, 2.833, 0.0], [-10.037, 8.5, 0.0], [-2.007, 2.833, 0.0], [-8.029, 4.245, 0.0], [-4.015, 4.245, 0.0], [-8.029, 9.911, 0.0], [0.0, 4.245, 0.0], [-8.029, 5.667, 2.007], [-6.022, 7.089, 2.007], [-4.015, 5.667, 2.007], [-2.007, 7.089, 2.007], [4.015, 5.667, 2.007], [-10.037, 7.089, 2.007], [0.0, 5.667, 2.007], [-2.007, 1.422, 2.007], [-6.022, 8.5, 4.015], [-6.022, 2.833, 4.015], [-10.037, 8.5, 4.015], [-2.007, 2.833, 4.015], [-8.029, 4.245, 4.015], [-4.015, 4.245, 4.015], [-8.029, 9.911, 4.015], [0.0, 4.245, 4.015], [-8.029, 5.667, 6.022], [-6.022, 7.089, 6.022], [-4.015, 5.667, 6.022], [-2.007, 7.089, 6.022], [4.015, 5.667, 6.022], [-10.037, 7.089, 6.022], [0.0, 5.667, 6.022], [-2.007, 1.422, 6.022], [-8.047, 9.578, 7.636], [-8.053, 4.38, 8.127], [-0.12, 4.611, 8.208], [-4.018, 4.238, 8.091], [-2.07, 8.515, 8.065], [-9.89, 6.257, 8.494], [-1.886, 2.81, 8.112], [-5.802, 8.277, 8.18], [-10.185, 8.958, 8.822], [-0.881, 6.562, 9.671], [-7.568, 10.055, 9.959], [-0.437, 1.335, 9.726], [-4.92, 6.402, 9.962], [-7.442, 7.564, 10.402], [-4.58, 3.636, 10.559], [-10.042, 7.172, 10.96], [-3.042, 8.039, 10.85], [-2.333, 5.061, 11.143], [2.28, 4.147, 11.259], [-2.925, 1.818, 11.191], [-5.414, 10.27, 11.395], [-6.965, 5.253, 11.394], [-0.415, 3.153, 11.741], [-7.484, 9.43, 12.67], [-1.107, 6.824, 12.704], [-4.073, 5.992, 12.838], [2.047, 6.06, 12.966], [-5.544, 3.746, 13.051], [-2.774, 3.473, 13.221], [-11.533, 6.761, 13.254], [-4.253, 8.832, 13.211], [-6.337, 7.124, 13.315], [-8.922, 6.181, 13.419], [-10.032, 8.821, 13.633], [-0.116, 4.704, 13.79], [-6.91, 5.115, 14.933], [-0.876, 2.464, 15.042], [-8.345, 10.815, 15.181], [-2.294, 7.965, 15.142], [-7.764, 8.079, 15.237], [-1.988, 5.389, 15.302], [0.488, 6.998, 15.337], [-4.336, 4.235, 15.485], [-4.856, 7.032, 15.585], [-5.568, 9.906, 15.546], [-10.352, 7.079, 15.748], [1.162, 4.27, 15.966], [-3.14, 6.106, 17.606], [-3.712, 8.969, 17.428], [-8.361, 6.105, 17.398], [-9.034, 8.937, 17.588], [2.281, 6.256, 17.438], [-2.407, 3.334, 17.361], [-5.751, 5.274, 17.706], [-6.366, 8.139, 17.789], [-7.039, 10.922, 17.824], [0.251, 2.468, 17.894], [-0.452, 5.386, 17.797], [-1.018, 8.103, 17.755], [-4.61, 7.17, 19.759], [-5.154, 10.005, 19.829], [-9.868, 7.174, 19.734], [1.463, 4.393, 19.704], [0.797, 7.187, 19.788], [-3.921, 4.381, 19.793], [-7.236, 6.437, 20.059], [-7.839, 9.25, 20.111], [-0.531, 0.717, 20.034], [-1.249, 3.644, 20.091], [-1.888, 6.456, 20.117], [-6.563, 3.59, 20.018]]}, "structure_relaxed_in_r2scan": {"lattice_angstrom": [[4.015, 5.667, 0.0], [-12.044, 5.667, 0.0], [-3.761, 3.278, 36.948]], "species": ["Ti", "Ti", "Ti", "Ti", "Ti", "Ti", "Ti", "Ti", "Ti", "Ti", "Ti", "Ti", "As", "As", "As", "Ti", "Ti", "Ga", "Ti", "Ti", "Ti", "Ti", "Ti", "Ti", "Ti", "Al", "As", "Ti", "As", "Ga", "Ga", "Ga", "As", "As", "Ti", "As", "Al", "Al", "Al", "As", "Al", "As", "As", "Ga", "As", "Ga", "As", "Ga", "As", "Ga", "As", "Al", "Al", "Al", "Al", "As", "As", "As", "As", "Ga", "As", "Ga", "As", "Ga", "As", "Ga", "As", "Al", "Al", "Al", "Al", "As", "As", "As", "As", "Ga", "As", "Ga", "As", "Ga", "As", "Ga", "As", "Al", "Al", "Al", "Al", "As", "As", "As", "As", "Ga", "As", "Ga", "As", "Ga", "As", "Ga", "As", "As", "As", "As", "As", "Al", "Ga", "Al", "Al", "Al", "Ga", "Ti", "Ga", "Ga", "As", "Ti", "Ti", "Al", "As", "As", "As", "As", "Ti", "Ti", "Ti", "Ti", "Ti", "Ti", "As", "Ti", "As", "Ti", "As", "Ti", "Ti", "As", "Ti", "Ti", "Ti", "Ti", "Ti", "Ti", "Ti", "Ti", "Ti", "Ti", "Ti", "Ti", "Ti", "Ti", "Ti", "Ti", "Ti", "Ti", "Ti", "Ti", "Ti", "Ti", "Ti", "Ti", "Ti", "Ti", "Ti", "Ti", "Ti", "Ti", "Ti", "Ti", "Ti", "Ti", "Ti", "Ti"], "cartesian_positions_angstrom": [[-7.66, 5.101, -15.088], [2.837, 4.961, -14.943], [-1.549, 2.147, -15.099], [-2.842, 7.935, -14.727], [-2.337, 4.998, -14.883], [-8.34, 7.904, -14.853], [-5.038, 5.099, -14.508], [0.159, 4.843, -14.611], [-5.685, 7.778, -14.691], [-6.549, 10.583, -14.591], [1.003, 2.051, -14.463], [-0.114, 8.123, -14.229], [-4.513, 9.407, -13.094], [1.426, 6.459, -13.015], [-3.401, 4.424, -12.483], [-9.38, 6.412, -12.592], [1.871, 3.742, -12.552], [-6.784, 6.348, -12.738], [-5.983, 3.65, -12.344], [-0.112, 0.417, -12.342], [-1.208, 6.136, -12.367], [-1.13, 3.147, -12.394], [-4.167, 6.983, -12.161], [-6.968, 9.038, -12.186], [-3.679, 2.297, -10.961], [1.136, 2.212, -10.497], [-10.35, 5.342, -10.524], [-4.226, 9.653, -10.521], [-2.242, 7.542, -10.415], [0.273, 4.986, -10.51], [-8.907, 9.963, -10.329], [-5.443, 5.101, -10.244], [-5.864, 7.601, -10.181], [-1.346, 1.671, -10.108], [-8.341, 6.91, -10.031], [-4.039, 4.257, -8.195], [-1.991, 8.457, -8.062], [-1.906, 2.896, -8.03], [-10.105, 8.416, -8.007], [-7.908, 4.397, -8.023], [-5.936, 8.646, -7.941], [0.052, 4.343, -8.046], [-8.103, 9.801, -7.975], [-8.029, 5.667, -6.022], [-6.022, 7.089, -6.022], [-4.015, 5.667, -6.022], [-2.007, 7.089, -6.022], [4.015, 5.667, -6.022], [-10.037, 7.089, -6.022], [0.0, 5.667, -6.022], [-2.007, 1.422, -6.022], [-6.022, 8.5, -4.015], [-6.022, 2.833, -4.015], [2.007, 2.833, -4.015], [-2.007, 2.833, -4.015], [-8.029, 4.245, -4.015], [-4.015, 4.245, -4.015], [-8.029, 9.911, -4.015], [0.0, 4.245, -4.015], [-8.029, 5.667, -2.007], [-6.022, 7.089, -2.007], [-4.015, 5.667, -2.007], [-2.007, 7.089, -2.007], [4.015, 5.667, -2.007], [-10.037, 7.089, -2.007], [0.0, 5.667, -2.007], [-2.007, 1.422, -2.007], [-6.022, 8.5, 0.0], [-6.022, 2.833, 0.0], [-10.037, 8.5, 0.0], [-2.007, 2.833, 0.0], [-8.029, 4.245, 0.0], [-4.015, 4.245, 0.0], [-8.029, 9.911, 0.0], [0.0, 4.245, 0.0], [-8.029, 5.667, 2.007], [-6.022, 7.089, 2.007], [-4.015, 5.667, 2.007], [-2.007, 7.089, 2.007], [4.015, 5.667, 2.007], [-10.037, 7.089, 2.007], [0.0, 5.667, 2.007], [-2.007, 1.422, 2.007], [-6.022, 8.5, 4.015], [-6.022, 2.833, 4.015], [-10.037, 8.5, 4.015], [-2.007, 2.833, 4.015], [-8.029, 4.245, 4.015], [-4.015, 4.245, 4.015], [-8.029, 9.911, 4.015], [0.0, 4.245, 4.015], [-8.029, 5.667, 6.022], [-6.022, 7.089, 6.022], [-4.015, 5.667, 6.022], [-2.007, 7.089, 6.022], [4.015, 5.667, 6.022], [-10.037, 7.089, 6.022], [0.0, 5.667, 6.022], [-2.007, 1.422, 6.022], [-8.129, 9.671, 7.659], [-8.214, 4.352, 8.125], [-0.144, 4.675, 8.244], [-4.031, 4.276, 8.131], [-2.111, 8.55, 8.156], [-9.82, 6.696, 8.486], [-1.851, 2.826, 8.137], [-6.033, 8.371, 8.035], [-10.098, 9.272, 9.007], [-0.945, 6.584, 9.738], [-7.108, 10.266, 9.879], [-0.296, 1.333, 9.718], [-4.623, 6.251, 10.078], [-7.134, 7.552, 10.206], [-4.526, 3.552, 10.68], [-9.717, 7.288, 10.995], [-3.003, 8.078, 10.892], [-2.267, 4.922, 11.312], [2.701, 4.286, 11.252], [-2.907, 1.68, 11.259], [-5.209, 10.332, 11.53], [-6.78, 5.332, 11.561], [-0.511, 2.949, 11.82], [-7.3, 9.266, 12.664], [-1.064, 6.775, 12.749], [-3.969, 5.91, 13.061], [2.202, 6.089, 13.07], [-5.456, 3.711, 13.19], [-2.802, 3.278, 13.338], [-11.37, 6.726, 13.286], [-4.148, 8.808, 13.374], [-6.2, 7.079, 13.439], [-8.767, 6.238, 13.527], [-9.89, 8.802, 13.516], [0.061, 4.639, 13.731], [-6.776, 5.082, 15.079], [-0.745, 2.432, 15.074], [-8.156, 10.817, 15.225], [-2.168, 7.862, 15.215], [-7.604, 8.085, 15.366], [-1.69, 5.237, 15.426], [0.613, 6.964, 15.422], [-4.185, 4.315, 15.608], [-4.768, 7.036, 15.712], [-5.462, 10.003, 15.636], [-10.201, 7.164, 15.794], [1.316, 4.275, 15.934], [-3.022, 6.093, 17.62], [-3.627, 8.992, 17.443], [-8.262, 6.155, 17.505], [-8.939, 8.955, 17.686], [2.41, 6.222, 17.518], [-2.312, 3.314, 17.435], [-5.641, 5.33, 17.837], [-6.262, 8.241, 17.924], [-6.916, 11.026, 17.848], [0.389, 2.53, 17.928], [-0.284, 5.435, 17.872], [-0.918, 8.15, 17.779], [-4.494, 7.233, 19.782], [-5.088, 10.083, 19.892], [-9.781, 7.202, 19.856], [1.552, 4.425, 19.781], [0.873, 7.212, 19.837], [-3.792, 4.286, 19.798], [-7.165, 6.549, 20.111], [-7.748, 9.443, 20.154], [-0.385, 0.824, 20.015], [-1.147, 3.725, 20.034], [-1.831, 6.488, 20.066], [-6.469, 3.661, 19.953]]}}, {"contact_face": "(10-11)", "contact_strains_percent": [3.9, -5.9], "area_angstrom2": 91.0, "formula": "Al24As56Ga24Ti72", "electron_barrier_eV": 0.69, "hole_barrier_eV": 1.05, "interface_energy_J_per_m2": -0.8, "rough_electron_barriers_at_the_semiconductors_upper_and_lower_faces_from_the_field_in_its_middle_eV": [0.96, 0.41], "depth_of_the_deepest_atom_whose_bonding_differs_from_the_bulks_angstrom": 4.0, "k_mesh": [6, 2, 1], "largest_force_eV_per_angstrom": 0.089, "relaxation_settled": true, "thickest_mixed_layer_angstrom": 3.6, "contact_atoms": 72, "contact_atoms_over_3.6_angstrom_from_the_semiconductors": 24, "structure_from_the_learned_potential": {"lattice_angstrom": [[0.0, 5.667, 0.0], [-16.059, 0.0, 0.0], [4.31, -1.867, 38.44]], "species": ["Ti", "Ti", "Ti", "Ti", "Ti", "Ti", "Ti", "Ti", "Ti", "Ti", "Ti", "Ti", "As", "As", "As", "As", "Ti", "Ti", "As", "Ti", "Ti", "Ti", "Ti", "As", "Ti", "Ti", "Ti", "As", "Ti", "Ti", "As", "Ti", "Al", "Al", "Al", "Ti", "Al", "As", "Ga", "Ga", "As", "As", "As", "Ga", "Ga", "Al", "Al", "Al", "Al", "As", "As", "As", "As", "Ga", "As", "Ga", "As", "Ga", "As", "Ga", "As", "Al", "Al", "Al", "Al", "As", "As", "As", "As", "Ga", "As", "Ga", "As", "Ga", "As", "Ga", "As", "Al", "Al", "Al", "Al", "As", "As", "As", "As", "Ga", "As", "Ga", "As", "Ga", "As", "Ga", "As", "Al", "Al", "Al", "Al", "As", "As", "As", "As", "Ga", "As", "Ga", "As", "Ga", "As", "Ga", "As", "As", "As", "As", "Al", "As", "Al", "Al", "Al", "Ga", "Ga", "Ga", "As", "Ti", "As", "As", "Ti", "Ga", "As", "Ti", "Ti", "Ti", "Ti", "Ti", "Ti", "Ti", "Ti", "Ti", "As", "As", "As", "As", "Ti", "Ti", "Ti", "Ti", "Ti", "Ti", "Ti", "Ti", "Ti", "Ti", "Ti", "Ti", "Ti", "Ti", "Ti", "Ti", "Ti", "Ti", "Ti", "Ti", "Ti", "Ti", "Ti", "Ti", "Ti", "Ti", "Ti", "Ti", "Ti", "Ti", "Ti", "Ti", "Ti", "Ti", "Ti", "Ti"], "cartesian_positions_angstrom": [[-14.915, 5.364, -17.249], [-9.531, 1.795, -17.195], [-1.516, 4.537, -17.116], [-12.278, 0.828, -16.96], [-3.414, 1.465, -16.936], [-4.213, 4.184, -16.402], [-6.769, 2.859, -16.702], [-6.018, 5.921, -16.788], [-11.139, 3.95, -16.771], [-0.483, 1.735, -16.431], [-8.436, 5.058, -16.232], [-13.899, 2.987, -16.458], [-10.45, 0.401, -15.122], [-2.269, 3.102, -15.019], [-14.357, 0.81, -15.046], [-2.291, 0.281, -15.022], [-9.195, 2.795, -14.663], [-0.067, 4.669, -14.582], [-7.04, 1.253, -14.392], [-6.509, 4.192, -14.331], [-12.592, 4.697, -14.342], [-4.426, 1.67, -14.274], [-12.191, 1.975, -14.138], [-14.516, 3.074, -13.459], [-3.296, 4.638, -12.99], [-1.003, 1.871, -13.152], [-8.846, 5.506, -13.046], [-10.586, 3.54, -12.698], [-14.308, 0.172, -12.344], [-5.952, 0.265, -12.188], [-0.86, 5.134, -12.169], [-8.063, 2.612, -12.084], [-5.396, 3.214, -12.044], [-11.523, 0.282, -12.026], [-3.414, 1.507, -11.793], [-12.768, 3.13, -11.611], [-15.45, 3.37, -11.051], [-9.806, 1.349, -10.45], [-8.005, 5.244, -10.388], [-3.916, 4.832, -10.458], [-1.554, 2.096, -10.25], [-6.274, 1.663, -10.168], [-14.007, 1.485, -9.924], [-0.121, 5.865, -9.827], [-12.774, 5.078, -9.964], [-9.947, 2.652, -8.187], [-6.065, 2.833, -8.019], [-14.032, 2.878, -7.911], [-2.039, 2.92, -7.983], [-8.051, 4.246, -8.094], [-4.057, 4.26, -8.079], [0.002, 4.277, -7.975], [-11.957, 4.13, -7.941], [-12.044, 0.0, -6.022], [-14.051, 1.422, -6.022], [-8.029, 0.0, -6.022], [-10.037, 1.422, -6.022], [-4.015, 0.0, -6.022], [-6.022, 1.422, -6.022], [0.0, 0.0, -6.022], [-2.007, 1.422, -6.022], [-14.051, 2.833, -4.015], [-10.037, 2.833, -4.015], [-6.022, 2.833, -4.015], [-2.007, 2.833, -4.015], [-12.044, 4.245, -4.015], [-8.029, 4.245, -4.015], [-4.015, 4.245, -4.015], [0.0, 4.245, -4.015], [-12.044, 0.0, -2.007], [-14.051, 1.422, -2.007], [-8.029, 0.0, -2.007], [-10.037, 1.422, -2.007], [-4.015, 0.0, -2.007], [-6.022, 1.422, -2.007], [0.0, 0.0, -2.007], [-2.007, 1.422, -2.007], [-14.051, 2.833, 0.0], [-10.037, 2.833, 0.0], [-6.022, 2.833, 0.0], [-2.007, 2.833, 0.0], [-12.044, 4.245, 0.0], [-8.029, 4.245, 0.0], [-4.015, 4.245, 0.0], [0.0, 4.245, 0.0], [-12.044, 0.0, 2.007], [-14.051, 1.422, 2.007], [-8.029, 0.0, 2.007], [-10.037, 1.422, 2.007], [-4.015, 0.0, 2.007], [-6.022, 1.422, 2.007], [0.0, 0.0, 2.007], [-2.007, 1.422, 2.007], [-14.051, 2.833, 4.015], [-10.037, 2.833, 4.015], [-6.022, 2.833, 4.015], [-2.007, 2.833, 4.015], [-12.044, 4.245, 4.015], [-8.029, 4.245, 4.015], [-4.015, 4.245, 4.015], [0.0, 4.245, 4.015], [-12.044, 0.0, 6.022], [-14.051, 1.422, 6.022], [-8.029, 0.0, 6.022], [-10.037, 1.422, 6.022], [-4.015, 0.0, 6.022], [-6.022, 1.422, 6.022], [0.0, 0.0, 6.022], [-2.007, 1.422, 6.022], [-0.005, 4.202, 7.986], [-8.003, 4.156, 7.927], [-11.977, 4.409, 8.056], [-10.083, 2.896, 7.957], [-4.111, 4.292, 8.143], [-13.914, 2.857, 8.059], [-6.043, 2.692, 8.108], [-2.071, 2.841, 7.988], [-8.414, 5.351, 9.972], [-13.139, 1.27, 9.963], [-2.393, 5.052, 10.158], [-6.428, 1.262, 10.132], [-0.072, 3.75, 10.464], [-10.127, 2.273, 10.364], [-15.54, 1.035, 10.557], [-11.228, 5.196, 10.512], [-2.681, 2.109, 10.3], [-13.456, 3.681, 10.739], [-4.938, 4.826, 10.774], [-8.777, 1.039, 12.202], [-1.112, 0.952, 12.402], [-11.843, 2.418, 12.306], [-13.94, 5.472, 12.403], [-9.362, 3.845, 12.418], [-2.937, 3.518, 12.455], [-5.75, 2.066, 12.43], [-14.65, 2.376, 12.727], [-6.884, 4.543, 12.469], [-3.661, 0.48, 12.68], [-0.402, 4.205, 13.092], [-11.211, 5.659, 13.058], [-4.926, 4.44, 14.212], [-10.121, 2.083, 14.604], [-15.558, 0.568, 14.702], [-12.924, 1.242, 14.736], [-7.466, 3.103, 14.629], [-2.216, 5.259, 14.777], [-1.49, 2.48, 14.889], [-12.289, 3.992, 14.856], [-7.149, 0.423, 14.658], [-9.657, 4.946, 15.109], [-4.332, 1.756, 14.857], [-14.941, 3.459, 15.204], [-11.27, 0.463, 17.037], [-8.539, 1.502, 16.881], [-13.913, 5.26, 17.025], [-0.679, 4.462, 17.089], [-3.238, 3.557, 16.931], [-5.889, 2.399, 16.992], [-10.661, 3.35, 17.273], [-7.867, 4.41, 17.12], [-13.293, 2.48, 17.286], [-16.033, 1.701, 17.185], [-2.747, 0.873, 17.15], [-5.277, 5.334, 16.846], [-12.397, 4.447, 19.336], [-9.551, 5.34, 19.226], [-15.108, 3.612, 19.305], [-1.624, 2.696, 19.265], [-4.221, 1.936, 19.578], [-6.804, 0.678, 19.202], [-11.551, 1.569, 19.493], [-8.786, 2.587, 19.477], [-14.399, 0.876, 19.354], [-0.957, 5.716, 19.487], [-3.545, 4.848, 19.372], [-6.26, 3.697, 19.353]]}, "structure_relaxed_in_r2scan": {"lattice_angstrom": [[0.0, 5.667, 0.0], [-16.059, 0.0, 0.0], [4.011, -1.892, 38.484]], "species": ["Ti", "Ti", "Ti", "Ti", "Ti", "Ti", "Ti", "Ti", "Ti", "Ti", "Ti", "Ti", "As", "As", "As", "As", "Ti", "Ti", "As", "Ti", "Ti", "Ti", "Ti", "As", "Ti", "Ti", "Ti", "As", "Ti", "Ti", "As", "Ti", "Al", "Al", "Al", "Ti", "Al", "As", "Ga", "Ga", "As", "As", "As", "Ga", "Ga", "Al", "Al", "Al", "Al", "As", "As", "As", "As", "Ga", "As", "Ga", "As", "Ga", "As", "Ga", "As", "Al", "Al", "Al", "Al", "As", "As", "As", "As", "Ga", "As", "Ga", "As", "Ga", "As", "Ga", "As", "Al", "Al", "Al", "Al", "As", "As", "As", "As", "Ga", "As", "Ga", "As", "Ga", "As", "Ga", "As", "Al", "Al", "Al", "Al", "As", "As", "As", "As", "Ga", "As", "Ga", "As", "Ga", "As", "Ga", "As", "As", "As", "As", "Al", "As", "Al", "Al", "Al", "Ga", "Ga", "Ga", "As", "Ti", "As", "As", "Ti", "Ga", "As", "Ti", "Ti", "Ti", "Ti", "Ti", "Ti", "Ti", "Ti", "Ti", "As", "As", "As", "As", "Ti", "Ti", "Ti", "Ti", "Ti", "Ti", "Ti", "Ti", "Ti", "Ti", "Ti", "Ti", "Ti", "Ti", "Ti", "Ti", "Ti", "Ti", "Ti", "Ti", "Ti", "Ti", "Ti", "Ti", "Ti", "Ti", "Ti", "Ti", "Ti", "Ti", "Ti", "Ti", "Ti", "Ti", "Ti", "Ti"], "cartesian_positions_angstrom": [[-14.814, 5.237, -17.241], [-9.425, 1.68, -17.146], [-1.405, 4.37, -17.287], [-12.196, 0.85, -17.018], [-3.339, 1.397, -17.103], [-4.147, 4.098, -16.561], [-6.714, 2.871, -16.698], [-6.107, 5.843, -16.872], [-11.134, 3.89, -16.745], [-0.508, 1.533, -16.545], [-8.463, 4.972, -16.108], [-13.93, 2.831, -16.484], [-10.482, 0.367, -15.027], [-2.25, 2.961, -15.176], [-14.507, 0.745, -14.992], [-2.356, 0.062, -15.273], [-9.141, 2.72, -14.601], [-0.15, 4.53, -14.651], [-6.994, 1.187, -14.435], [-6.468, 4.144, -14.354], [-12.707, 4.661, -14.363], [-4.37, 1.513, -14.428], [-12.305, 1.964, -14.156], [-14.579, 3.059, -13.402], [-3.203, 4.469, -13.205], [-0.801, 1.582, -13.639], [-8.704, 5.386, -13.01], [-10.63, 3.541, -12.699], [-14.362, 0.02, -12.298], [-5.855, 0.188, -12.236], [-0.933, 5.107, -12.211], [-8.014, 2.537, -12.081], [-5.285, 3.121, -12.118], [-11.542, 0.243, -12.059], [-3.243, 1.35, -11.944], [-12.827, 3.066, -11.642], [-15.546, 3.36, -10.983], [-9.792, 1.27, -10.496], [-7.91, 5.122, -10.437], [-4.468, 4.998, -10.338], [-1.6, 2.099, -10.234], [-6.247, 1.746, -10.235], [-13.994, 1.505, -9.893], [-0.082, 5.924, -9.866], [-12.774, 5.032, -9.99], [-9.943, 2.606, -8.241], [-6.036, 2.83, -8.029], [-14.027, 2.896, -7.903], [-2.028, 2.922, -7.983], [-8.039, 4.221, -8.102], [-4.042, 4.273, -8.045], [0.004, 4.302, -8.004], [-11.943, 4.13, -7.936], [-12.044, 0.0, -6.022], [-14.051, 1.422, -6.022], [-8.029, 0.0, -6.022], [-10.037, 1.422, -6.022], [-4.015, 0.0, -6.022], [-6.022, 1.422, -6.022], [0.0, 0.0, -6.022], [-2.007, 1.422, -6.022], [-14.051, 2.833, -4.015], [-10.037, 2.833, -4.015], [-6.022, 2.833, -4.015], [-2.007, 2.833, -4.015], [-12.044, 4.245, -4.015], [-8.029, 4.245, -4.015], [-4.015, 4.245, -4.015], [0.0, 4.245, -4.015], [-12.044, 0.0, -2.007], [-14.051, 1.422, -2.007], [-8.029, 0.0, -2.007], [-10.037, 1.422, -2.007], [-4.015, 0.0, -2.007], [-6.022, 1.422, -2.007], [0.0, 0.0, -2.007], [-2.007, 1.422, -2.007], [-14.051, 2.833, 0.0], [-10.037, 2.833, 0.0], [-6.022, 2.833, 0.0], [-2.007, 2.833, 0.0], [-12.044, 4.245, 0.0], [-8.029, 4.245, 0.0], [-4.015, 4.245, 0.0], [0.0, 4.245, 0.0], [-12.044, 0.0, 2.007], [-14.051, 1.422, 2.007], [-8.029, 0.0, 2.007], [-10.037, 1.422, 2.007], [-4.015, 0.0, 2.007], [-6.022, 1.422, 2.007], [0.0, 0.0, 2.007], [-2.007, 1.422, 2.007], [-14.051, 2.833, 4.015], [-10.037, 2.833, 4.015], [-6.022, 2.833, 4.015], [-2.007, 2.833, 4.015], [-12.044, 4.245, 4.015], [-8.029, 4.245, 4.015], [-4.015, 4.245, 4.015], [0.0, 4.245, 4.015], [-12.044, 0.0, 6.022], [-14.051, 1.422, 6.022], [-8.029, 0.0, 6.022], [-10.037, 1.422, 6.022], [-4.015, 0.0, 6.022], [-6.022, 1.422, 6.022], [0.0, 0.0, 6.022], [-2.007, 1.422, 6.022], [0.047, 4.176, 7.953], [-8.024, 4.148, 7.92], [-11.968, 4.387, 8.034], [-10.093, 2.874, 7.972], [-4.086, 4.338, 8.171], [-13.886, 2.835, 8.052], [-6.035, 2.719, 8.134], [-2.044, 2.877, 7.971], [-8.406, 5.322, 9.99], [-13.109, 1.186, 9.958], [-2.395, 4.881, 10.15], [-6.505, 1.319, 10.143], [-0.152, 3.563, 10.41], [-10.179, 2.293, 10.382], [-15.545, 0.929, 10.423], [-11.266, 5.099, 10.529], [-2.5, 1.932, 10.215], [-13.508, 3.593, 10.697], [-4.85, 5.076, 10.868], [-8.896, 1.0, 12.186], [-1.139, 0.677, 12.186], [-11.9, 2.382, 12.311], [-13.936, 5.402, 12.368], [-9.323, 3.821, 12.425], [-3.005, 3.46, 12.375], [-5.812, 2.065, 12.481], [-14.753, 2.232, 12.658], [-6.896, 4.637, 12.478], [-3.58, 0.727, 12.858], [-0.444, 4.08, 13.057], [-11.269, 5.619, 13.056], [-4.914, 4.554, 14.096], [-10.167, 2.066, 14.623], [-15.623, 0.476, 14.61], [-12.972, 1.216, 14.687], [-7.423, 3.19, 14.71], [-2.264, 5.072, 14.782], [-1.637, 2.25, 14.643], [-12.375, 3.985, 14.885], [-7.264, 0.474, 14.678], [-9.72, 4.876, 15.12], [-4.607, 1.835, 14.952], [-15.079, 3.324, 15.151], [-11.316, 0.395, 17.002], [-8.662, 1.542, 16.872], [-14.086, 5.216, 16.944], [-0.866, 4.416, 17.026], [-3.333, 3.453, 16.871], [-6.002, 2.164, 17.119], [-10.831, 3.283, 17.244], [-8.035, 4.453, 17.262], [-13.441, 2.39, 17.266], [-16.273, 1.608, 17.113], [-3.073, 0.774, 17.13], [-5.528, 5.028, 16.708], [-12.649, 4.483, 19.247], [-9.811, 5.084, 19.283], [-15.279, 3.612, 19.058], [-1.79, 2.665, 19.221], [-4.374, 1.954, 19.717], [-6.808, 0.537, 19.29], [-11.697, 1.561, 19.376], [-8.971, 2.248, 19.529], [-14.732, 0.887, 19.267], [-1.255, 5.625, 19.498], [-3.853, 4.834, 19.297], [-6.544, 3.526, 19.466]]}}], "notes_on_the_results": {"notes": ["in cells 1 and 2 the two interfaces together are rich in the semiconductor's anions, as the search could choose among a face's endings and add atoms; a real contact with fewer to draw on could have another barrier", "the relaxation of cell 1 stopped before it had settled, so those values aren't a fully relaxed interface's", "in all of its cells the two crystals have mixed, so the interface isn't abrupt: the barrier there is that of the mixed layer found, and not of the contact's own crystal and face, and the interface energy includes the heat of that reaction, as far as this thin cell and short search let it go", "the search could add or remove atoms at the chemical potentials given, as if from a reservoir, and the interface energy includes what that gained; had the two crystals been their only source, with pure elements left over or the alloy's proportions shifted, the same cells would give −0.55 J/m², or less if those elements reacted in turn"]}, "run_times": ["structure search with the learned potential PET-MAD, 7 runs (170 to 235 atoms): 624 to 1,386 s each on 16 vCPUs (AMD EPYC).", "r²SCAN relaxation in our DFT code, 2 runs (170 to 176 atoms): 790 to 1,438 s each on 16 vCPUs (AMD EPYC, Intel Xeon).", "r²SCAN single point in our DFT code (170 atoms): 461 s on 60 vCPUs (AMD EPYC).", "r²SCAN single point in our DFT code (176 atoms): 118 s on 60 vCPUs (AMD EPYC)."]}